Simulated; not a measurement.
{"molecule": "PdMe2(PMe3)", "what": "How dimethyl(trimethylphosphine)palladium ionises, takes up an electron and breaks into ions, in the gas", "formula": "C5H15PPd", "ligands": {"Me": "methyl", "PMe3": "trimethylphosphine"}, "about": "Each species is calculated as one molecule in vacuum, in its lowest form found. Molecules are chosen to fill series, and some have never been made.", "series": ["The ions of MMe2(PMe3), in the gas", "Ions by the loss of Me from MMe2(PMe3), in the gas", "Ions by the loss of PMe3 from MMe2(PMe3), in the gas"], "method": {"program": "PySCF 2.15.1, with density fitting. Our own code converges most of its orbitals, by direct minimisation, moves the atoms, and does some of its sums in a faster order.", "structures": "Relaxed in ωB97X-D3(BJ) and def2-TZVP (def2-SVP on C and H past 12 atoms), with core potentials beyond Kr, and with diffuse s and p functions for an anion. Differences of its forces gave the harmonic vibrations. Hirshfeld's charges and spins rest on spherical, spin-restricted Hartree–Fock atoms in their ground configurations, with fractional fillings.", "search": "A neutral's shapes, conformers and spins were searched with the learned potential OrbMol-v2, and then with DFT. Each ion was relaxed in its likely spins, first in def2-SVP, from the neutral's structure, from forms that the potential proposed and, with up to 8 atoms, from stretched and bent ones. It's the lowest form that any start reached, even if its bonds changed. Other isomers weren't searched for, and may lie lower.", "energies": "Differences of single points on those structures, with all electrons and scalar relativity (X2C), in x2c-TZVPPall with diffuse s, p and d functions (on H, x2c-TZVPall with a diffuse s). Each electronic state is the lowest found in ωB97X-D3(BJ), and the other methods start from it. Open shells are unrestricted, and so is a singlet where that was found to lower it. The main method is ωB97M-V, whose VV10 term is added after convergence, and B2GP-PLYP is a double hybrid. Each species has the spin that is lowest in ωB97M-V, unless all three other functionals put another lower. PBE0, and r²SCAN more so, tend to spread a hole or an extra electron too widely, which makes such ions too stable. An anion counts only if it holds its electron, in ωB97M-V and at its own structure, since the energy of one that doesn't depends on the basis.", "shared_terms": "Every method's value includes the same spin–orbit shift, from two-component X2C with Boettger's screening, in a split-valence basis, with 30% exact and 70% non-collinear Slater exchange, whose spin part is scaled where a transition metal's spin would otherwise change. In tests that scaling itself lowered a state by up to 0.14 eV (2% of an ionisation energy), and which states had it isn't recorded. The shift can also miss much of a degenerate level's lowering, which matters most in small radicals of heavy metals. Adiabatic values and thresholds are for 0 K, with the same unscaled zero-point energies. Vertical ones have none. An affinity is positive where the anion lies below the neutral.", "neutrals_whose_search_was_refined_in_PBE0-D3(BJ)_in_dft": ["PdMe2(PMe3)", "CH3", "PdMe2", "PMe3"]}, "checks_against_measurements": ["On 24 measured vertical ionisation energies of transition metals' compounds (d⁰ and d¹⁰ halides and oxides, metallocenes and two carbonyls), ωB97M-V is off by a mean of 0.22 eV (2.3%), which passes the limit of 5% that was set beforehand, as do its trends. It had no case like this one, so this counts as unchecked.", "On 23 measured adiabatic ionisation energies of transition metals' compounds (small oxides, carbonyls, Cp compounds and three monofluorides), ωB97M-V is off by a mean of 0.22 eV (2.9%), which passes the limit of 5% that was set beforehand, as do its trends. It had no case like this one, so this counts as unchecked.", "On 36 measured adiabatic electron affinities of transition metals' compounds (mostly oxides and carbonyls, with only two halides), ωB97M-V is off by a mean of 0.20 eV (9.8%), which passes the limit of 12% that was set beforehand, as do its trends. It had no case like this one, so this counts as unchecked.", "On 14 measured vertical detachment energies (two thirds of them of metal halides' closed-shell anions), ωB97M-V is off by a mean of 0.13 eV (2.7%), but that is too few to judge. It gave no value for 1 more. Its mean signed error is -2.0%, and its largest is 0.22 eV. Its differences between related molecules are 17% off, and 5 of the 5 that are clearly not zero have the right sign. The other methods' mean errors are PBE0-D3(BJ) 11.1% on 14, r²SCAN-D4 15.0% on 14, B2GP-PLYP-D3(BJ) 5.4% on 14, CCSD(T) 1.2% on 14.", "On 16 measured thresholds of dissociative ionisation (of halomethanes, three hydrides and three carbonyls), ωB97M-V is off by a mean of 0.25 eV (2.1%), which passes the limit of 3% that was set beforehand, as do its trends. It had no case like this one, so this counts as unchecked.", "Vertical affinities and the other thresholds have no check of their own."], "check_of_the_search": "120 of these molecules, of up to 25 atoms, were drawn at random and calculated again from other starts, with twice the search. Of 63 main-group ones, 59 kept their ionisation energies and adiabatic affinity within 0.05 eV (about 0.5% of an ionisation energy), and in 1 a value changed by over 0.2 eV or only one search found the ion. Of 57 with a transition metal, 54 kept their ionisation energies and adiabatic affinity within 0.05 eV (about 0.5% of an ionisation energy), and in none a value changed by over 0.2 eV or only one search found the ion.", "check_in_a_second_code": "Psi4 1.11 repeated ωB97M-V's single points for 56 small molecules drawn at random, from its own first guess and with no search for the electronic state. Of 99 adiabatic ionisation energies and affinities, 88 agree within 0.02 eV (about 0.2% of an ionisation energy, or 1% of an affinity), and 9 differ by over 0.1 eV. In 8 of those Psi4's total energies are the higher, as they would be if it stopped in a higher state. The median difference is 0.3 meV. ", "ionisation": {"vertical_ionisation_energy": {"eV": {"ωB97M-V": 7.51, "PBE0-D3(BJ)": 7.42, "r²SCAN-D4": 7.37, "B2GP-PLYP-D3(BJ)": 7.62}, "agreement": "They agree on its sign, and span 0.25 eV (3% of ωB97M-V's).", "of_which_eV": {"spin–orbit": -0.01}}, "adiabatic_ionisation_energy": {"the_ion_is": "rearranged", "eV": {"ωB97M-V": 5.42, "PBE0-D3(BJ)": 5.48, "r²SCAN-D4": 5.79, "B2GP-PLYP-D3(BJ)": 5.8}, "agreement": "They agree on its sign, and span 0.38 eV (7% of ωB97M-V's).", "of_which_eV": {"zero-point": 0.1, "spin–orbit": -0.01}}, "the_ion's_relaxation_from_the_neutral's_structure_in_ωB97M-V_eV": -2.2, "the_orbital_that_is_emptied_in_ωB97M-V": {"percent_on": {"C 2p": 54, "Pd 4d": 35}, "rms_radius_Å": 1.7, "without_that_electron_it_is_a": "doublet"}, "notes": ["PdMe2(PMe3)⁺ has 1 stretched or broken Pd–C bond (3.40 Å) and 1 new C–C contact at a bonding distance (1.53 Å).", "A spectrum is unlikely to show the adiabatic value, since that form is so unlike the neutral, and a barrier may lie between them.", "In the search's def2-SVP, the lowest form with the neutral's bonds is a doublet 1.8 eV higher, which may not be a minimum."]}, "attachment": {"adiabatic_electron_affinity": {"eV": {"ωB97M-V": 0.33, "PBE0-D3(BJ)": 0.31, "r²SCAN-D4": 0.4, "B2GP-PLYP-D3(BJ)": 0.3}, "agreement": "They agree on its sign, and span 0.10 eV (30% of ωB97M-V's).", "of_which_eV": {"zero-point": 0.11, "spin–orbit": 0.0}}, "anion's_vertical_detachment_energy": {"eV": {"ωB97M-V": 0.7, "PBE0-D3(BJ)": 0.67, "r²SCAN-D4": 0.7, "B2GP-PLYP-D3(BJ)": 0.66}, "agreement": "They agree on its sign, and span 0.04 eV (6% of ωB97M-V's).", "of_which_eV": {"spin–orbit": 0.0}}, "the_extra_electron's_orbital_in_the_relaxed_anion_in_ωB97M-V": {"percent_on": {"C 2p": 34, "Pd 4d": 26, "Pd 5s": 12, "P 3p": 7, "C 2s": 7, "beyond the free atoms' filled and partly filled shells": 11}, "rms_radius_Å": 2.4, "without_that_electron_it_is_a": "singlet"}, "notes": ["At the neutral's structure, PdMe2(PMe3)⁻ isn't bound in these calculations, so no vertical affinity is given.", "With its dipole of 4.9 D in ωB97M-V, the neutral may hold an electron very weakly at its own structure, farther out than these bases reach."]}, "breaking": {"a_threshold_is": "The least energy that an electron has to bring, for two parts at rest in their lowest forms. An ion can appear later than that, since no barrier or rate of breaking is calculated, and attachment happens only at the molecule's resonances, which aren't calculated either. A negative threshold means that the step gives out energy. To break a bond into neutrals or an ion pair, an electron usually has to excite the molecule first, which can take several eV more than the energy given. Only the breaks that are listed were calculated, and another, such as one within a ligand or the loss of H2 or HX, may need less.", "breaks": [{"parts": [{"species": "PdMe(PMe3)", "name": "methyl(trimethylphosphine)palladium", "spins": {"PdMe(PMe3)": "doublet", "PdMe(PMe3)⁺": "singlet", "PdMe(PMe3)⁻": "singlet"}, "in_ωB97M-V_eV": {"adiabatic ionisation energy": 5.87, "adiabatic electron affinity": 1.28}}, {"species": "CH3", "name": "methyl radical", "spins": {"CH3": "doublet", "CH3⁺": "singlet", "CH3⁻": "singlet"}, "in_ωB97M-V_eV": {"adiabatic ionisation energy": 9.74, "adiabatic electron affinity": 0.05}}], "thresholds": [{"bond dissociation energy at 0 K": "PdMe2(PMe3) → PdMe(PMe3) + CH3", "eV": {"ωB97M-V": 1.9, "PBE0-D3(BJ)": 1.93, "r²SCAN-D4": 1.98, "B2GP-PLYP-D3(BJ)": 2.15}, "agreement": "They agree on its sign, and span 0.25 eV (13% of ωB97M-V's).", "of_which_eV": {"zero-point": -0.21, "spin–orbit": -0.01}}, {"dissociative ionisation": "e⁻ + PdMe2(PMe3) → PdMe(PMe3)⁺ + CH3 + 2 e⁻", "eV": {"ωB97M-V": 7.77, "PBE0-D3(BJ)": 7.7, "r²SCAN-D4": 7.68, "B2GP-PLYP-D3(BJ)": 7.75}, "agreement": "They agree on its sign, and span 0.09 eV (1% of ωB97M-V's).", "of_which_eV": {"zero-point": -0.14, "spin–orbit": 0.01}, "dissociation_energy_of_PdMe2(PMe3)⁺_into_these_in_ωB97M-V_eV": 2.34}, {"dissociative ionisation": "e⁻ + PdMe2(PMe3) → PdMe(PMe3) + CH3⁺ + 2 e⁻", "eV": {"ωB97M-V": 11.63, "PBE0-D3(BJ)": 11.92, "r²SCAN-D4": 12.13, "B2GP-PLYP-D3(BJ)": 11.93}, "agreement": "They agree on its sign, and span 0.50 eV (4% of ωB97M-V's).", "of_which_eV": {"zero-point": -0.17, "spin–orbit": -0.01}, "dissociation_energy_of_PdMe2(PMe3)⁺_into_these_in_ωB97M-V_eV": 6.21}, {"dissociative attachment": "e⁻ + PdMe2(PMe3) → PdMe(PMe3)⁻ + CH3", "eV": {"ωB97M-V": 0.62, "PBE0-D3(BJ)": 0.65, "r²SCAN-D4": 0.54, "B2GP-PLYP-D3(BJ)": 0.44}, "agreement": "They agree on its sign, and span 0.21 eV (34% of ωB97M-V's).", "of_which_eV": {"zero-point": -0.27, "spin–orbit": 0.01}, "dissociation_energy_of_PdMe2(PMe3)⁻_into_these_in_ωB97M-V_eV": 0.94}, {"dissociative attachment": "e⁻ + PdMe2(PMe3) → PdMe(PMe3) + CH3⁻", "eV": {"ωB97M-V": 1.84, "PBE0-D3(BJ)": 2.0, "r²SCAN-D4": 2.11, "B2GP-PLYP-D3(BJ)": 2.2}, "agreement": "They agree on its sign, and span 0.36 eV (20% of ωB97M-V's).", "of_which_eV": {"zero-point": -0.24, "spin–orbit": -0.01}, "dissociation_energy_of_PdMe2(PMe3)⁻_into_these_in_ωB97M-V_eV": 2.17}, {"ion pair": "e⁻ + PdMe2(PMe3) → PdMe(PMe3)⁺ + CH3⁻ + e⁻", "eV": {"ωB97M-V": 7.71, "PBE0-D3(BJ)": 7.78, "r²SCAN-D4": 7.81, "B2GP-PLYP-D3(BJ)": 7.8}, "agreement": "They agree on its sign, and span 0.10 eV (1% of ωB97M-V's).", "of_which_eV": {"zero-point": -0.17, "spin–orbit": 0.01}}]}, {"parts": [{"species": "PdMe2", "name": "dimethylpalladium", "spins": {"PdMe2": "singlet", "PdMe2⁺": "doublet", "PdMe2⁻": "doublet"}, "in_ωB97M-V_eV": {"adiabatic ionisation energy": 8.17, "adiabatic electron affinity": 0.88}}, {"species": "PMe3", "name": "trimethylphosphine", "spins": {"PMe3": "singlet", "PMe3⁺": "doublet"}, "in_ωB97M-V_eV": {"adiabatic ionisation energy": 7.79}, "notes": ["No form of PMe3⁻ was found that holds its electron and lies less than 1 eV above PMe3, in ωB97X-D3(BJ) and without zero-point energy."]}], "thresholds": [{"bond dissociation energy at 0 K": "PdMe2(PMe3) → PdMe2 + PMe3", "eV": {"ωB97M-V": 1.28, "PBE0-D3(BJ)": 1.37, "r²SCAN-D4": 1.4, "B2GP-PLYP-D3(BJ)": 1.42}, "agreement": "They agree on its sign, and span 0.14 eV (11% of ωB97M-V's).", "of_which_eV": {"zero-point": -0.06, "spin–orbit": 0.0}}, {"dissociative ionisation": "e⁻ + PdMe2(PMe3) → PdMe2⁺ + PMe3 + 2 e⁻", "eV": {"ωB97M-V": 9.45, "PBE0-D3(BJ)": 9.52, "r²SCAN-D4": 9.53, "B2GP-PLYP-D3(BJ)": 9.67}, "agreement": "They agree on its sign, and span 0.22 eV (2% of ωB97M-V's).", "of_which_eV": {"zero-point": -0.07, "spin–orbit": -0.01}, "dissociation_energy_of_PdMe2(PMe3)⁺_into_these_in_ωB97M-V_eV": 4.03}, {"dissociative ionisation": "e⁻ + PdMe2(PMe3) → PdMe2 + PMe3⁺ + 2 e⁻", "eV": {"ωB97M-V": 9.07, "PBE0-D3(BJ)": 8.95, "r²SCAN-D4": 8.91, "B2GP-PLYP-D3(BJ)": 9.1}, "agreement": "They agree on its sign, and span 0.19 eV (2% of ωB97M-V's).", "of_which_eV": {"zero-point": -0.08, "spin–orbit": 0.0}, "dissociation_energy_of_PdMe2(PMe3)⁺_into_these_in_ωB97M-V_eV": 3.65}, {"dissociative attachment": "e⁻ + PdMe2(PMe3) → PdMe2⁻ + PMe3", "eV": {"ωB97M-V": 0.4, "PBE0-D3(BJ)": 0.66, "r²SCAN-D4": 0.87, "B2GP-PLYP-D3(BJ)": 0.89}, "agreement": "They agree on its sign, and span 0.49 eV (122% of ωB97M-V's).", "of_which_eV": {"zero-point": -0.18, "spin–orbit": -0.03}, "dissociation_energy_of_PdMe2(PMe3)⁻_into_these_in_ωB97M-V_eV": 0.72}, {"ion pair": "e⁻ + PdMe2(PMe3) → PdMe2⁻ + PMe3⁺ + e⁻", "eV": {"ωB97M-V": 8.19, "PBE0-D3(BJ)": 8.24, "r²SCAN-D4": 8.38, "B2GP-PLYP-D3(BJ)": 8.57}, "agreement": "They agree on its sign, and span 0.38 eV (5% of ωB97M-V's).", "of_which_eV": {"zero-point": -0.2, "spin–orbit": -0.03}}]}], "notes": ["In ωB97M-V the lowest dissociative ionisation here is e⁻ + PdMe2(PMe3) → PdMe(PMe3)⁺ + CH3 + 2 e⁻, at 7.77 eV. It's the lowest in the other methods too.", "In ωB97M-V the lowest dissociative attachment here is e⁻ + PdMe2(PMe3) → PdMe2⁻ + PMe3, at 0.40 eV. Another is lower in r²SCAN-D4 and B2GP-PLYP-D3(BJ)."]}, "structures": [{"species": "PdMe2(PMe3)", "spin": "singlet", "in_ωB97X-D3(BJ)": {"parts": [{"part": "Pd", "count": 1, "Hirshfeld_charge_e": 0.4}, {"part": "Me", "count": 1, "distances_Å": {"Pd–C": 2.011}, "Hirshfeld_charge_e": -0.19}, {"part": "Me", "count": 1, "distances_Å": {"Pd–C": 2.03}, "Hirshfeld_charge_e": -0.32}, {"part": "PMe3", "count": 1, "distances_Å": {"Pd–P": 2.327}, "Hirshfeld_charge_e": 0.1}], "angles_degrees": {"C–Pd–C": [87], "C–Pd–P": [93, 180]}, "zero_point_energy_eV": 5.102, "atoms_Å": "Pd 0.000 0.000 0.000; C 0.872 0.839 -1.607; H 1.381 1.785 -1.379; H 1.601 0.128 -2.029; H 0.071 1.027 -2.341; C 0.199 1.801 0.914; H -0.290 2.635 0.383; H 1.249 2.080 1.106; H -0.309 1.672 1.894; C 1.353 -2.952 -1.317; P -0.215 -2.060 -1.062; C -0.885 -1.968 -2.754; C -1.268 -3.342 -0.299; H 1.208 -3.886 -1.883; H 2.052 -2.302 -1.864; H 1.802 -3.184 -0.340; H -0.257 -1.290 -3.351; H -0.914 -2.957 -3.237; H -1.900 -1.547 -2.720; H -0.890 -3.575 0.708; H -1.286 -4.267 -0.898; H -2.294 -2.960 -0.199"}}, {"species": "PdMe2(PMe3)⁺", "spin": "doublet", "⟨S²⟩_in_ωB97M-V": 0.75, "spins_relaxed": ["doublet", "quartet"], "starts_relaxed": {"by the learned potential": 25, "by DFT": 5}, "in_ωB97X-D3(BJ)": {"parts": [{"part": "Pd", "count": 1, "Hirshfeld_charge_e": 0.52, "Hirshfeld_spin": 0.81}, {"part": "Me", "count": 1, "distances_Å": {"Pd–C": 3.397}, "Hirshfeld_charge_e": 0.05, "Hirshfeld_spin": 0.0}, {"part": "Me", "count": 1, "distances_Å": {"Pd–C": 2.514}, "Hirshfeld_charge_e": 0.02, "Hirshfeld_spin": 0.01}, {"part": "PMe3", "count": 1, "distances_Å": {"Pd–P": 2.25}, "Hirshfeld_charge_e": 0.42, "Hirshfeld_spin": 0.17}], "angles_degrees": {"C–Pd–C": [25], "C–Pd–P": [150, 174]}, "zero_point_energy_eV": 5.206, "atoms_Å": "Pd 0.000 0.000 0.000; C -0.035 3.353 -0.544; H 0.821 4.008 -0.765; H -0.275 2.796 -1.464; H -0.896 3.993 -0.305; C 0.288 2.419 0.619; H 0.531 2.954 1.549; H 1.197 1.808 0.414; H -0.604 1.807 0.907; C 1.418 -2.887 -1.066; P -0.184 -2.108 -0.764; C -1.091 -2.199 -2.323; C -1.058 -3.186 0.393; H 1.277 -3.915 -1.435; H 1.979 -2.310 -1.815; H 2.000 -2.918 -0.133; H -0.572 -1.609 -3.092; H -1.161 -3.245 -2.661; H -2.105 -1.796 -2.190; H -0.520 -3.221 1.351; H -1.127 -4.206 -0.017; H -2.072 -2.801 0.570"}}, {"species": "PdMe2(PMe3)⁻", "spin": "doublet", "⟨S²⟩_in_ωB97M-V": 0.75, "starts_relaxed": {"by the learned potential": 22, "by DFT": 3}, "in_ωB97X-D3(BJ)": {"parts": [{"part": "Pd", "count": 1, "Hirshfeld_charge_e": 0.25, "Hirshfeld_spin": 0.53}, {"part": "Me", "count": 1, "distances_Å": {"Pd–C": 2.164}, "Hirshfeld_charge_e": -0.44, "Hirshfeld_spin": 0.22}, {"part": "Me", "count": 1, "distances_Å": {"Pd–C": 2.128}, "Hirshfeld_charge_e": -0.57, "Hirshfeld_spin": 0.09}, {"part": "PMe3", "count": 1, "distances_Å": {"Pd–P": 2.213}, "Hirshfeld_charge_e": -0.25, "Hirshfeld_spin": 0.16}], "angles_degrees": {"C–Pd–C": [93], "C–Pd–P": [91, 176]}, "zero_point_energy_eV": 4.988, "atoms_Å": "Pd 0.000 0.000 0.000; C -0.197 -1.447 1.597; H 0.617 -1.483 2.350; H -1.147 -1.250 2.126; H -0.270 -2.448 1.126; C -2.105 0.132 -0.281; H -2.539 -0.884 -0.380; H -2.571 0.594 0.613; H -2.433 0.720 -1.163; C 2.945 -1.704 0.161; P 2.206 -0.021 0.177; C 3.409 0.825 -0.944; C 2.850 0.591 1.786; H 4.027 -1.696 0.382; H 2.417 -2.320 0.903; H 2.778 -2.154 -0.830; H 3.197 1.905 -0.940; H 4.461 0.656 -0.650; H 3.253 0.459 -1.970; H 2.318 0.068 2.593; H 3.938 0.436 1.895; H 2.624 1.665 1.873"}}], "run_times": ["ωB97X-D3(BJ) relaxations of a neutral species, with its vibrations, and its single points in four functionals and with spin–orbit coupling, and its ions at that structure, its Hartree–Fock orbitals and its dipole in small fields, in PySCF, 2 runs (18 to 22 atoms): 1,312 to 1,337 s each on 8 vCPUs (AMD EPYC).", "search over the ions' shapes, conformers and spins, with the learned potential OrbMol-v2, 5 runs (4 to 22 atoms): 24 to 112 s each on 4 vCPUs (AMD EPYC).", "ωB97X-D3(BJ) relaxations of a cation, with its vibrations, and its single points in four functionals and with spin–orbit coupling, in PySCF, 2 runs (18 to 22 atoms): 525 to 1,695 s each on 8 vCPUs (AMD EPYC).", "ωB97X-D3(BJ) relaxations of an anion, with its vibrations, and its single points in four functionals and with spin–orbit coupling, in PySCF, 2 runs (18 to 22 atoms): 858 to 2,692 s each on 8 vCPUs (AMD EPYC).", "search over shapes, conformers and spins, with the learned potential OrbMol-v2 (18 atoms): 48 s on 4 vCPUs (AMD EPYC).", "ωB97X-D3(BJ) relaxations of a neutral species, with its vibrations, and its single points in four functionals and with spin–orbit coupling, and its ions at that structure, its Hartree–Fock orbitals and its dipole in small fields, in PySCF, 3 runs (4 to 13 atoms): 35 to 385 s each on 4 vCPUs (AMD EPYC).", "ωB97X-D3(BJ) relaxations of a cation, with its vibrations, and its single points in four functionals and with spin–orbit coupling, in PySCF, 3 runs (4 to 13 atoms): 17 to 368 s each on 4 vCPUs (AMD EPYC).", "ωB97X-D3(BJ) relaxations of an anion, with its vibrations, and its single points in four functionals and with spin–orbit coupling, in PySCF, 2 runs (4 to 9 atoms): 29 to 793 s each on 4 vCPUs (AMD EPYC).", "ωB97X-D3(BJ) relaxations of an anion, in PySCF (13 atoms): 48 s on 4 vCPUs (AMD EPYC)."]}